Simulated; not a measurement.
{"layers_of": "F", "formula": "F", "series": "Only the coverage changes.", "face": "tetragonal WSi₂(112)", "about": "Part of a network of reactions for the thermal atomic layer deposition of WSi2 on itself. The slab was cut from the crystal at rev-vdW-DF2's lattice (a = 3.226, c = 7.858 Å), and is 8.4 Å thick, with its lowest 57% of atoms held and Si outermost. In rev-vdW-DF2 it had the lowest surface energy of 19 endings of 9 low-index faces that aren't polar, each in its smallest cell, at chemical potentials midway between those of the film's equilibria with its two neighbouring solids. In rev-vdW-DF2's tests of this slab with Cl, CO and an adatom, a finer k-mesh than the energies' moved an energy of adsorption by up to 0.005 eV (0.3%), a wider cell (where the site was the same) by 0.04 eV (2.4%), and more held layers by 0.09 eV (5.5%), where the percentages are of those energies' mean size. Its outer atoms shift off their symmetric places, in patterns that lie within 0.02 eV a cell of one another. The film is taken to be this form of the crystal, though it may grow in another, or be amorphous.", "method": "Plane-wave PAW DFT in our DFT code. rev-vdW-DF2 made the structures and vibrations, from starts that learned potentials proposed, and r²SCAN+rVV10, optB88-vdW and RPBE are single points on those structures. optB88-vdW is close kin to rev-vdW-DF2, so their agreement shows little. RPBE has no dispersion, so it binds large fragments too weakly, to the slab and to each other. A star marks what is adsorbed. Energies are electronic, with no zero-point energy unless they say so. PET-MAD ran with D3 dispersion. The slab is W24Si60, with its lowest 48 atoms held, in a cell of 1.24 nm² by 25 Å, with a dipole correction. Its k-mesh is 2×2 shifted for structures and 3×3 for energies, which are extrapolated from a Gaussian smearing of 0.2 eV. Each energy had a search for lower electronic states. rev-vdW-DF2's also tested for a magnet, and the other methods have spin only where it found one. Each layer is the lowest that was found with every copy whole and touching the slab, and with no atom of the slab over about 1.8 Å from its site. It has to repeat with the cell, so an order that doesn't fit is missed. Copies may not come within bonding distance, of about 1.25 single bonds, except by metal, Si or B atoms, or as bare P. Nothing here tests a layer against breaking up, or against a compound of the film.", "known_errors": ["Against 9 binding energies of H, O and small molecules on Ru, Rh and Ir, derived from measurements, the mean absolute error was 0.33 eV (29% of the mean size) in rev-vdW-DF2, 0.49 (43%) in r²SCAN+rVV10, 0.33 (29%) in optB88-vdW and 0.29 (25%) in RPBE. In rev-vdW-DF2, all of them were too strong. RPBE's error is mostly that of NH₃ and two alkanes, which it binds too weakly or not at all. In rev-vdW-DF2, 7 differences between them of over 0.2 eV (0.61 on average) were 25% off, and 100% had the right sign. So rev-vdW-DF2 missed our pass mark (0.2 eV and 25%, with differences under 50% off and 85% right in sign). Trends between faces are barely tested. No measured case had a halogen, a precursor or a large ligand, or was on Mo or a compound.", "Against the 7 densest layers seen in vacuum on Ru and Rh, the mean absolute error was 0.10 of a layer (17% of the mean size) in rev-vdW-DF2, 0.14 (23%) in r²SCAN+rVV10, 0.10 (17%) in optB88-vdW and 0.08 (14%) in RPBE. Ours end where one more molecule binds by under 30 kT, partly at assumed temperatures, and Cl's and Br's were 56% and 31% too dense in rev-vdW-DF2, though slow sticking may limit the measured ones. Against 2 measured falls of binding with coverage on Ru, the mean absolute error was 0.18 eV (41% of the mean size) in rev-vdW-DF2, 0.15 (34%) in r²SCAN+rVV10, 0.18 (40%) in optB88-vdW and 0.07 (16%) in RPBE. So rev-vdW-DF2 met our pass mark (20% in the layers, and 0.2 eV and 50% in the falls). No measured case was of a large ligand, or on Mo or a compound.", "For 42 random fragments and faces, a search twice as long from another seed differed by 0.010 eV a copy on average over 216 counts (4% of their mean change with coverage), and 0.24 at worst, where no atom of the slab had moved by over 0.8 Å. Where one had, it was 0.037 eV a copy on average over 69 counts (11% of their mean change with coverage), and 0.23 at worst.", "In 54 random cases with no spin in the narrower cells, VASP's r²SCAN+rVV10 gave the changes in a copy's mean energy with coverage within 0.011 eV of this program's on average (2.4% of their mean size), and 0.05 eV at worst."], "search": "At each count the learned potential PET-MAD began 64 to 112 relaxations, of ordered and random arrangements and of changes to the lowest. Another learned potential also ranked the lowest, with short anneals. DFT relaxed up to 4 of each count, and a lower one may exist.", "reaction": "½ F2(g) → F*", "how_to_read": "A further copy's energy is the mean for those added since the row before. Structures have z from the clean slab's highest atom. Only the last listed copy vibrates, with everything else still, and it needn't be a typical one.", "clean_face_in_rev-vdW-DF2": {"sides_Å": [[12.88, 0.0], [-3.26, 9.66]], "repeats_of_its_smallest_cell": 6, "work_function_eV": 4.63, "highest_atoms_Å": "Si 4.67 4.68 -1.62; Si 7.90 1.46 -1.62; Si 11.11 4.68 -1.62; Si 1.46 1.46 -1.62; Si 1.44 7.89 -1.62; Si 7.88 7.90 -1.62; W 7.12 3.92 -1.21; W 10.36 0.70 -1.21; W 0.68 3.92 -1.21; W 3.92 0.70 -1.21; W 3.89 7.14 -1.21; W 10.33 7.14 -1.21; Si 6.29 6.27 -0.50; Si 9.53 3.05 -0.50; Si -0.15 6.27 -0.50; Si 3.09 3.05 -0.50; Si 3.06 9.49 -0.50; Si 9.50 9.49 -0.50; Si 5.70 2.22 0.00; Si 5.67 8.66 0.00; Si 12.14 2.22 0.00; Si -0.76 8.66 0.00; Si 2.47 5.44 0.00; Si 8.91 5.44 0.00"}, "layers": [{"copies": 1, "per_nm²": 0.8, "each_further_copy_eV": {"rev-vdW-DF2": -4.48, "r²SCAN+rVV10": -4.75, "optB88-vdW": -4.52, "RPBE": -4.28, "range": "0.47 eV, 10% of their mean size (0.27 eV without RPBE)", "signs": "agree"}, "in_rev-vdW-DF2": {"copies_by_their_bonds": {"F to 1 Si": 1}, "bonds_to_the_slab_Å": {"F–Si": "1.63"}, "mean_bader_charge_e": -0.87, "work_function_eV": 4.84, "largest_move_of_a_slab_atom_Å": 0.09, "the_last_copy's_wavenumbers_cm-1": "123 144 613", "structure_Å": "F 8.82 5.46 1.71"}}, {"copies": 3, "per_nm²": 2.4, "each_further_copy_eV": {"rev-vdW-DF2": -4.42, "r²SCAN+rVV10": -4.66, "optB88-vdW": -4.47, "RPBE": -4.23, "range": "0.43 eV, 10% of their mean size (0.24 eV without RPBE)", "signs": "agree"}, "mean_of_all_copies_eV": {"rev-vdW-DF2": -4.44, "r²SCAN+rVV10": -4.69, "optB88-vdW": -4.48, "RPBE": -4.24}, "in_rev-vdW-DF2": {"copies_by_their_bonds": {"F to 1 Si": 3}, "bonds_to_the_slab_Å": {"F–Si": "1.62"}, "to_the_nearest_other_copy_Å": "4.55 to 4.56", "mean_bader_charge_e": -0.86, "work_function_eV": 5.32, "largest_move_of_a_slab_atom_Å": 0.16, "the_last_copy's_wavenumbers_cm-1": "121 143 620", "structure_Å": "F 5.59 2.25 1.72; F 8.78 5.50 1.70; F 12.00 2.29 1.70"}}, {"copies": 6, "per_nm²": 4.8, "each_further_copy_eV": {"rev-vdW-DF2": -4.3, "r²SCAN+rVV10": -4.51, "optB88-vdW": -4.35, "RPBE": -4.11, "range": "0.40 eV, 9% of their mean size (0.21 eV without RPBE)", "signs": "agree"}, "mean_of_all_copies_eV": {"rev-vdW-DF2": -4.37, "r²SCAN+rVV10": -4.6, "optB88-vdW": -4.42, "RPBE": -4.18}, "in_rev-vdW-DF2": {"copies_by_their_bonds": {"F to 1 Si": 6}, "bonds_to_the_slab_Å": {"F–Si": "1.61"}, "to_the_nearest_other_copy_Å": "4.54", "mean_bader_charge_e": -0.86, "work_function_eV": 6.13, "largest_move_of_a_slab_atom_Å": 0.22, "the_last_copy's_wavenumbers_cm-1": "118 140 632", "structure_Å": "F -0.95 8.75 1.71; F 11.95 2.31 1.71; F 2.28 5.53 1.71; F 8.72 5.53 1.71; F 5.51 2.31 1.71; F 5.49 8.75 1.71"}}, {"copies": 9, "per_nm²": 7.2, "mean_of_all_copies_eV": {"rev-vdW-DF2": -4.12, "r²SCAN+rVV10": -4.36, "optB88-vdW": -4.2, "RPBE": -3.87}, "in_rev-vdW-DF2": {"copies_by_their_bonds": {"F to 1 Si": 7, "F to 1 Si and 1 W": 2}, "bonds_to_the_slab_Å": {"F–Si": "1.59 to 1.71", "F–W": "2.34 to 2.41"}, "to_the_nearest_other_copy_Å": "2.47 to 3.85", "mean_bader_charge_e": -0.85, "work_function_eV": 6.2, "largest_move_of_a_slab_atom_Å": 1.35, "the_last_copy_is_bonded": "F to 1 Si", "the_last_copy's_wavenumbers_cm-1": "128 201 685", "structure_Å": "F -1.01 8.80 1.70; F 10.43 2.41 2.05; F 12.23 0.72 1.96; F -0.35 2.90 0.70; F 5.46 8.73 1.73; F 5.51 2.31 1.70; F 2.27 5.54 1.71; F 9.40 6.18 0.66; F 8.14 4.66 2.16"}}, {"copies": 12, "per_nm²": 9.6, "mean_of_all_copies_eV": {"rev-vdW-DF2": -4.0, "r²SCAN+rVV10": -4.25, "optB88-vdW": -4.08, "RPBE": -3.72}, "in_rev-vdW-DF2": {"copies_by_their_bonds": {"F to 1 Si": 9, "F to 1 Si and 1 W": 3}, "bonds_to_the_slab_Å": {"F–Si": "1.59 to 1.71", "F–W": "2.30 to 2.42"}, "to_the_nearest_other_copy_Å": "2.47 to 3.37", "mean_bader_charge_e": -0.85, "work_function_eV": 6.41, "largest_move_of_a_slab_atom_Å": 1.41, "the_last_copy_is_bonded": "F to 1 Si", "the_last_copy's_wavenumbers_cm-1": "120 147 641", "structure_Å": "F 12.28 0.69 1.93; F 5.62 0.70 2.01; F 3.88 2.47 2.00; F 8.35 4.54 2.11; F 2.32 5.45 1.72; F -0.35 2.89 0.69; F 6.04 2.85 0.71; F 6.84 6.83 0.89; F 10.46 2.34 2.07; F 5.21 9.06 1.73; F 9.50 6.22 0.67; F -1.04 8.76 1.72"}}, {"copies": 15, "per_nm²": 12.1, "mean_of_all_copies_eV": {"rev-vdW-DF2": -3.91, "r²SCAN+rVV10": -4.16, "optB88-vdW": -3.99, "RPBE": -3.61}, "in_rev-vdW-DF2": {"copies_by_their_bonds": {"F to 1 Si": 10, "F to 1 Si and 1 W": 4, "F to 2 Si": 1}, "bonds_to_the_slab_Å": {"F–Si": "1.58 to 1.92", "F–W": "2.34 to 2.48"}, "to_the_nearest_other_copy_Å": "2.42 to 2.83", "mean_bader_charge_e": -0.85, "work_function_eV": 6.52, "largest_move_of_a_slab_atom_Å": 1.43, "the_last_copy_is_bonded": "F to 1 Si", "the_last_copy's_wavenumbers_cm-1": "86 190 565", "structure_Å": "F 6.07 7.14 1.88; F -1.01 7.25 2.11; F 8.49 5.77 1.72; F 2.60 3.77 1.89; F 12.28 2.04 1.73; F 6.68 0.88 0.75; F 6.10 3.23 0.71; F 2.84 -0.36 0.70; F 9.31 -0.24 0.76; F 2.78 6.03 0.77; F 0.59 -0.61 1.87; F 7.32 -1.15 2.15; F 0.73 5.34 2.13; F 4.69 1.72 2.14; F 9.98 3.53 0.99"}}, {"copies": 18, "per_nm²": 14.5, "mean_of_all_copies_eV": {"rev-vdW-DF2": -3.83, "r²SCAN+rVV10": -4.09, "optB88-vdW": -3.93, "RPBE": -3.51}, "in_rev-vdW-DF2": {"copies_by_their_bonds": {"F to 1 Si": 12, "F to 1 Si and 1 W": 4, "F to 2 Si": 2}, "bonds_to_the_slab_Å": {"F–Si": "1.59 to 2.12", "F–W": "2.28 to 2.39"}, "to_the_nearest_other_copy_Å": "2.42 to 2.59", "mean_bader_charge_e": -0.85, "work_function_eV": 6.47, "largest_move_of_a_slab_atom_Å": 1.43, "the_last_copy_is_bonded": "F to 1 Si", "the_last_copy's_wavenumbers_cm-1": "183 254 632", "structure_Å": "F 6.04 2.83 0.89; F 8.92 3.98 2.06; F 11.02 1.88 2.18; F 3.91 2.00 2.12; F -0.32 3.09 0.67; F 9.39 6.04 0.70; F 7.19 5.74 1.98; F 2.73 6.48 0.63; F 0.07 0.72 1.00; F -0.62 9.70 0.68; F 3.21 4.37 1.72; F -1.77 8.06 2.22; F 0.94 5.25 2.09; F 0.25 7.44 0.85; F 8.30 1.31 1.64; F 5.40 8.51 1.56; F 8.29 8.35 1.54; F 2.52 10.13 1.97"}}, {"copies": 21, "per_nm²": 16.9, "mean_of_all_copies_eV": {"rev-vdW-DF2": -3.8, "r²SCAN+rVV10": -4.07, "optB88-vdW": -3.9, "RPBE": -3.45}, "in_rev-vdW-DF2": {"copies_by_their_bonds": {"F to 1 Si": 13, "F to 1 Si and 1 W": 4, "F to 2 Si": 4}, "bonds_to_the_slab_Å": {"F–Si": "1.58 to 2.27", "F–W": "2.23 to 2.34"}, "to_the_nearest_other_copy_Å": "2.36 to 2.89", "mean_bader_charge_e": -0.84, "work_function_eV": 6.75, "largest_move_of_a_slab_atom_Å": 1.39, "the_last_copy_is_bonded": "F to 2 Si", "the_last_copy's_wavenumbers_cm-1": "239 362 446", "structure_Å": "F 6.89 6.08 1.71; F 11.17 1.68 2.25; F -1.13 8.82 1.77; F 5.44 8.58 1.71; F 8.53 4.43 2.37; F -0.33 3.00 0.67; F -1.13 5.42 1.48; F 2.05 2.09 1.60; F 8.54 2.02 1.56; F 6.62 0.80 0.77; F 0.37 7.15 0.62; F 10.16 3.61 0.50; F 3.03 6.29 0.63; F 2.21 8.51 1.56; F 1.59 4.98 2.19; F 5.93 3.14 0.66; F 4.72 1.66 2.23; F 3.58 4.02 0.95; F 9.31 6.13 0.69; F 8.42 8.36 1.53; F 0.13 0.64 0.87"}}, {"copies": 24, "per_nm²": 19.3, "mean_of_all_copies_eV": {"rev-vdW-DF2": -3.73, "r²SCAN+rVV10": -4.01, "optB88-vdW": -3.82, "RPBE": -3.34}, "in_rev-vdW-DF2": {"copies_by_their_bonds": {"F to 1 Si": 12, "F to 2 Si": 6, "F to 1 Si and 1 W": 6}, "bonds_to_the_slab_Å": {"F–Si": "1.58 to 1.95", "F–W": "2.29"}, "to_the_nearest_other_copy_Å": "2.36 to 2.47", "mean_bader_charge_e": -0.84, "work_function_eV": 6.34, "largest_move_of_a_slab_atom_Å": 1.1, "the_last_copy_is_bonded": "F to 1 Si", "the_last_copy's_wavenumbers_cm-1": "199 209 702", "structure_Å": "F 2.14 2.12 1.43; F 8.58 2.12 1.43; F 0.72 6.70 0.77; F 7.16 6.70 0.77; F 9.49 6.07 0.68; F 3.05 6.07 0.68; F 1.61 4.77 2.20; F 8.04 4.77 2.20; F 0.75 0.27 0.77; F 7.19 0.27 0.77; F 10.39 3.48 0.77; F 3.95 3.48 0.77; F -0.16 2.86 0.68; F 6.28 2.86 0.68; F 2.11 8.56 1.43; F 8.55 8.56 1.43; F 5.34 5.34 1.43; F -1.09 5.34 1.43; F 4.84 1.55 2.20; F 11.28 1.55 2.20; F 9.52 -0.36 0.68; F 3.08 -0.36 0.68; F -1.63 7.99 2.20; F 4.81 7.99 2.20"}}, {"copies": 29, "per_nm²": 23.3, "mean_of_all_copies_eV": {"rev-vdW-DF2": -3.55, "r²SCAN+rVV10": -3.82, "optB88-vdW": -3.65, "RPBE": -3.14}, "in_rev-vdW-DF2": {"copies_by_their_bonds": {"F to 1 Si": 22, "F to 1 Si and 1 W": 6, "F to 2 Si": 1}, "bonds_to_the_slab_Å": {"F–Si": "1.57 to 1.86", "F–W": "2.19 to 2.32"}, "to_the_nearest_other_copy_Å": "2.33 to 2.52", "copies_under_a_slab_atom": 5, "mean_bader_charge_e": -0.84, "work_function_eV": 7.44, "largest_move_of_a_slab_atom_Å": 1.5, "the_last_copy_is_bonded": "F to 1 Si and 1 W", "the_last_copy's_wavenumbers_cm-1": "270 319 474", "structure_Å": "F 1.81 8.87 1.45; F 3.77 3.71 0.16; F 2.01 6.69 2.31; F 3.55 4.88 2.27; F 5.73 5.25 1.39; F 0.59 6.85 0.07; F 5.65 7.45 2.31; F 7.01 7.07 0.09; F 7.38 -0.45 2.26; F 2.20 2.22 1.42; F 4.87 1.73 2.16; F -0.95 5.20 1.38; F -0.39 9.38 0.56; F -0.24 2.95 0.58; F 6.05 9.38 0.66; F 6.14 3.05 0.57; F 6.66 0.77 0.41; F -0.47 7.43 2.19; F 7.77 6.31 2.36; F 8.45 8.58 1.37; F 10.18 3.81 0.11; F 10.71 2.81 2.25; F 0.56 0.58 0.12; F -2.20 9.02 2.31; F 9.46 6.12 0.68; F 8.69 4.16 2.32; F 8.50 2.03 1.32; F 12.33 1.12 2.29; F 1.61 4.76 0.70"}}], "denser_layers": "The search stopped at our limit of 24 copies a nm². The last rows may lie past any real saturation.", "whether_the_methods_agree_on_further_copies": {"margin_eV": 0.05, "on_each_member's_sign": {"agree": 3, "disagree": 0}, "on_each_pair's_order": {"agree": 2, "disagree": 0, "too_close_to_tell": 1}}, "doubts": ["Some of these results are doubtful; see the notes after them."], "notes_on_the_results": {"doubts": ["With 9, 12, 15, 18, 21, 24, 29 in the cell, atoms of the slab move by up to 1.5 Å, which the listed structures don't show. So those energies include a lifting of atoms or a rebuilding of the face, which wasn't searched for itself. They can lie several eV a cell above the lowest, so no further copy's energy is listed between such a row and the next."]}, "run_times": ["a search for a fragment's layers with the learned potential PET-MAD (113 atoms): 4,293 s on 16 vCPUs (AMD EPYC).", "anneals by molecular dynamics, and relaxations with a learned potential, and not DFT, 10 runs (85 to 113 atoms): 94 to 111 s each on one shared H100.", "relaxations with a learned potential, and not DFT, 10 runs (85 to 113 atoms): 1 to 3 s each on one shared H100.", "rev-vdW-DF2 relaxation of a slab in our DFT code, 36 runs (84 to 113 atoms): 26 to 160 s each on 16 vCPUs (AMD EPYC).", "rev-vdW-DF2 single point on a slab in our DFT code, with a search for lower electronic states, 12 runs (84 to 113 atoms): 16 to 290 s each on 16 vCPUs (AMD EPYC).", "r²SCAN+rVV10 single point on a slab in our DFT code, with a search for lower electronic states, 11 runs (84 to 113 atoms): 82 to 190 s each on 16 vCPUs (AMD EPYC).", "optB88-vdW single point on a slab in our DFT code, with a search for lower electronic states, 11 runs (84 to 113 atoms): 29 to 66 s each on 16 vCPUs (AMD EPYC).", "RPBE single point on a slab in our DFT code, with a search for lower electronic states, 11 runs (84 to 113 atoms): 19 to 53 s each on 16 vCPUs (AMD EPYC, Intel Xeon).", "rev-vdW-DF2 force constants of an adsorbate by finite differences in our DFT code, 10 runs (85 to 113 atoms): 78 to 139 s each on 16 vCPUs (AMD EPYC)."]}